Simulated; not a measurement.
{"material": "amorphous SiO₂/largely crystalline HfO₂ with an oxide layer of 75% Sc and 25% P", "family": "dipole layers between amorphous silica and largely crystalline hafnia", "design": {"dopant": "P", "codopant": "Sc", "share": 75}, "added_cations_1e14_per_cm2": {"P": 1.81, "Sc": 5.44}, "method": "Learned potentials made this structure. NEP89 quenched the two films, and PET-MAD relaxed them, and then, with every mass set to 25 u, melted the middle of the stack at 5000 K, held it at 3200 K for 4.5 ps, cooled it to 1400 K in 9 ps and then to 100 K, and relaxed it. r²SCAN at 500 eV (PAW, Γ point, dipole correction) then relaxed it for up to 12 steps, towards 0.12 eV/Å. Atoms tagged 0 stayed where the potentials put them, and those tagged 2 moved as one body. The undoped stacks' and crystalline oxides' values were calculated beforehand in the DFT code, with the same PAW files. A threshold shift is the vacuum step of a blank, which is the same stack with a layer of HfO₂, less this stack's. In trials with P alone, no chain of bonds joined the silica to the hafnia in 3 of 16 cells. The shift of such a cell is that of two separate faces with the oxide between them, and not of a bonded gate stack.", "check_against_measurements": "This method missed its check: for six elements, differences between mean shifts were 0.32 V off, where 0.25 was allowed and predicting no change gives 0.44. That supports a large change's direction, and not its size. The other quantities are unchecked. No measured shift was compared for P. Measured with Sc alone, in other stacks: −0.05 V for a whole film of its oxide, with fixed charge taken out (Adachi et al., ECS Transactions 11(4), 157, 2007).", "limits": "There is no silicon channel, gate metal or fixed charge, and the layer was put at the interface by hand. The potentials have no explicit long-range electrostatics. PET-MAD's energies favour large dipoles more than r²SCAN's do, so it probably exaggerates differences between layers. The slab's free faces can set its gap. The melt's height is fixed by an assumed volume for each oxide, which the added thickness mostly repeats.", "note": "This is one small glass. Its step scatters from glass to glass by 0.6 to 1.2 V, depending on the layer, so only the mean of many is a prediction. A state's shares are as the DFT code divides it among the atoms, and another division would give other shares.", "zero_of_the_shifts": "The blank only adds HfO₂ to HfO₂, which should shift nothing, yet its vacuum step lies 0.26 ± 0.05 V from that of the stack with no layer, for an unknown cause. So the zero of these shifts is unsure by about that much, and those from the blank were mostly more negative than the measured ones. This layer's mean shift is negative from the blank and positive from the stack with no layer, so the calculation doesn't show which way it moves a threshold.", "threshold_shift_of_all_cells_V": {"mean": -0.219, "standard_error": 0.077, "cells": 128, "mean_from_the_stack_with_no_layer": 0.046}, "r2SCAN": {"vacuum_step_hafnia_less_silica_eV": -3.599, "slab_gap_eV": 2.446, "highest_filled_state_shares": {"O": 0.96, "Si": 0.04, "Hf": 0.0, "P": 0.0, "Sc": 0.01}, "lowest_empty_state_shares": {"O": 0.39, "Si": 0.0, "Hf": 0.6, "P": 0.0, "Sc": 0.01}, "threshold_shift_V": 1.992, "largest_force_left_eV_per_angstrom": 0.09, "dopants": {"P": {"effective_coordination_number": 3.96, "oxygen_bond_angstrom": 1.539, "share_of_its_oxygens_on_Si": 0.12, "share_of_its_oxygens_on_Hf": 0.62}, "Sc": {"effective_coordination_number": 5.15, "oxygen_bond_angstrom": 2.073, "share_of_its_oxygens_on_Si": 0.29, "share_of_its_oxygens_on_Hf": 0.71}}, "Si_O_Si_bridges": 42, "oxygens_on_one_Si": 12, "O_O_bonds": 0}, "structure_from_the_learned_potentials": {"cell_angstrom": [10.5, 10.5, 29.0], "elements": "O O O Si O Si O Si O O O Si Si O Si O Si O O Si O O O Si Si O O O Si Si O Si O Si O Si O Si O Si O O Si O Si O O O O Si O O O O O O O O O O Si O Si O Si O O O O O Si O Hf Hf O Hf O O O O O O Hf O Hf Hf O Hf O Hf O O O O O Hf Hf Hf O O Hf O Hf O O O O Hf Hf O O O Hf O O O Hf O O Hf O O O Hf O O O O O O Hf O Hf O O O Hf O O Hf O O Hf O P Sc P O Sc O O O O O O O O O Sc O Sc O O Sc Sc O", "tags": "1110100110100011111010010000001110010101011001001011010100111100100011102221121221221211112211121112121211212121221211222122212121112122121212211111111111111111111111", "positions_angstrom": [[2.507, 5.721, 9.865], [10.16, 8.854, 12.635], [4.717, 0.184, 9.795], [3.048, 6.274, 8.446], [5.647, 5.754, 9.855], [3.704, 4.766, 5.981], [3.866, 1.414, 7.491], [3.528, 10.385, 10.827], [9.284, 1.106, 19.465], [5.513, 8.206, 5.366], [6.431, 5.15, 12.82], [8.765, 9.824, 6.299], [5.03, 0.634, 8.308], [2.208, 0.648, 5.542], [1.17, 4.234, 13.357], [5.029, 1.163, 16.376], [5.638, 7.1, 9.014], [8.687, 7.823, 10.852], [8.486, 1.45, 9.825], [8.962, 6.721, 6.49], [5.117, 6.711, 14.166], [8.94, 5.704, 7.77], [10.147, 10.12, 5.454], [1.919, 6.191, 11.276], [7.987, 1.631, 8.286], [7.657, 6.452, 5.52], [0.04, 3.918, 8.927], [5.44, 9.821, 7.417], [5.764, 9.775, 5.81], [8.961, 4.293, 8.566], [2.532, 8.045, 16.806], [7.244, 8.568, 11.06], [0.626, 1.422, 8.909], [3.611, 1.467, 5.891], [2.461, 5.691, 5.378], [6.636, 6.674, 13.408], [8.666, 0.412, 7.489], [9.964, 2.13, 12.774], [1.766, 6.825, 7.625], [0.918, 10.349, 9.065], [6.324, 6.992, 7.564], [8.132, 4.37, 9.926], [3.137, 2.78, 11.527], [6.371, 1.542, 8.358], [6.106, 6.777, 5.958], [7.345, 10.144, 11.373], [8.414, 3.063, 7.636], [5.112, 5.533, 5.555], [2.254, 10.122, 9.906], [1.471, 6.856, 6.016], [6.359, 8.343, 9.75], [10.292, 9.587, 9.943], [4.819, 0.511, 5.214], [3.225, 6.242, 12.302], [8.879, 8.308, 6.895], [6.379, 2.247, 11.161], [3.632, 4.993, 7.601], [3.628, 3.132, 5.568], [2.393, 3.249, 12.917], [0.183, 2.306, 11.341], [10.187, 8.433, 11.076], [6.457, 7.852, 12.303], [1.202, 9.896, 5.961], [1.726, 8.403, 5.481], [7.598, 1.249, 11.187], [1.096, 9.805, 7.565], [4.09, 7.516, 8.644], [7.354, 10.024, 5.482], [8.474, 1.661, 12.526], [2.28, 3.047, 10.179], [0.713, 2.737, 9.835], [10.402, 6.494, 5.748], [4.088, 9.576, 23.352], [9.345, 9.571, 23.364], [5.235, 0.823, 23.786], [0.435, 0.838, 18.366], [1.652, 4.448, 20.155], [0.309, 2.571, 21.967], [1.702, 7.61, 14.074], [5.56, 6.075, 21.967], [5.231, 4.326, 23.781], [1.772, 7.831, 19.935], [4.084, 6.072, 23.351], [8.091, 2.571, 21.781], [3.174, 9.954, 16.292], [1.426, 0.823, 22.249], [6.811, 4.354, 20.147], [0.805, 7.947, 18.049], [6.937, 6.033, 18.136], [5.683, 7.818, 18.494], [0.312, 9.573, 21.969], [8.086, 6.074, 21.78], [1.627, 0.907, 20.151], [0.025, 7.22, 16.195], [4.152, 4.29, 19.818], [1.421, 7.822, 22.245], [3.584, 8.023, 13.375], [2.88, 2.599, 19.611], [6.983, 9.505, 18.129], [2.795, 0.828, 23.724], [7.926, 2.573, 19.691], [10.488, 7.817, 23.779], [3.087, 6.158, 19.603], [5.23, 7.823, 23.782], [0.894, 5.208, 12.079], [6.874, 0.756, 20.118], [8.049, 0.823, 23.742], [9.862, 7.952, 14.351], [4.085, 2.572, 23.354], [4.488, 9.435, 17.911], [2.834, 6.069, 21.762], [4.023, 3.189, 17.509], [1.422, 4.321, 22.246], [2.84, 9.584, 21.764], [1.77, 4.857, 14.703], [5.566, 9.576, 21.972], [5.551, 4.418, 18.415], [4.487, 6.161, 18.038], [2.791, 4.324, 23.72], [9.343, 2.568, 23.364], [0.306, 6.07, 21.964], [4.471, 3.338, 15.05], [8.046, 7.824, 23.737], [6.676, 4.324, 22.263], [10.488, 4.32, 23.781], [4.13, 1.042, 19.426], [2.838, 2.571, 21.763], [0.111, 1.043, 13.857], [2.792, 7.825, 23.714], [6.632, 2.636, 18.171], [8.242, 9.702, 19.634], [9.897, 9.346, 18.568], [9.34, 6.069, 23.363], [7.218, 7.818, 20.052], [8.045, 4.322, 23.737], [8.095, 9.581, 21.781], [8.251, 5.94, 19.64], [10.492, 0.82, 23.784], [4.1, 9.318, 14.758], [6.68, 0.824, 22.266], [4.381, 7.827, 19.971], [5.565, 2.573, 21.973], [6.675, 7.824, 22.264], [9.346, 9.735, 15.102], [10.494, 0.275, 15.191], [0.495, 4.576, 18.578], [4.048, 2.368, 16.142], [1.29, 2.688, 18.288], [6.425, 4.248, 10.885], [9.166, 4.071, 19.203], [8.081, 6.99, 14.137], [1.806, 5.93, 17.955], [4.412, 3.765, 11.64], [2.733, 1.603, 15.992], [1.001, 7.483, 10.936], [1.275, 9.984, 15.367], [3.375, 1.208, 11.743], [10.233, 1.154, 16.425], [4.401, 4.719, 13.38], [3.739, 9.129, 11.793], [5.712, 0.663, 18.232], [1.838, 9.944, 18.097], [9.949, 6.546, 18.926], [3.155, 9.657, 19.682], [1.854, 6.51, 15.748], [10.242, 3.503, 13.598]]}, "structure_after_r2SCAN": {"cell_angstrom": [10.5, 10.5, 29.0], "elements": "O O O Si O Si O Si O O O Si Si O Si O Si O O Si O O O Si Si O O O Si Si O Si O Si O Si O Si O Si O O Si O Si O O O O Si O O O O O O O O O O Si O Si O Si O O O O O Si O Hf Hf O Hf O O O O O O Hf O Hf Hf O Hf O Hf O O O O O Hf Hf Hf O O Hf O Hf O O O O Hf Hf O O O Hf O O O Hf O O Hf O O O Hf O O O O O O Hf O Hf O O O Hf O O Hf O O Hf O P Sc P O Sc O O O O O O O O O Sc O Sc O O Sc Sc O", "tags": "1110100110100011111010010000001110010101011001001011010100111100100011102221121221221211112211121112121211212121221211222122212121112122121212211111111111111111111111", "positions_angstrom": [[2.504, 5.805, 9.904], [10.209, 9.045, 12.595], [4.677, 0.303, 9.818], [3.048, 6.274, 8.446], [5.689, 5.881, 9.926], [3.704, 4.766, 5.981], [3.866, 1.414, 7.491], [3.48, 10.598, 10.853], [9.121, 1.794, 19.222], [5.513, 8.206, 5.366], [6.448, 5.346, 12.817], [8.765, 9.824, 6.299], [5.03, 0.634, 8.308], [2.208, 0.648, 5.542], [1.054, 4.523, 13.373], [4.882, 1.754, 16.289], [5.648, 7.173, 9.004], [8.67, 7.962, 10.899], [8.489, 1.504, 9.825], [8.962, 6.721, 6.49], [5.152, 6.943, 14.193], [8.94, 5.704, 7.77], [10.147, 10.12, 5.454], [1.913, 6.41, 11.26], [7.987, 1.631, 8.286], [7.657, 6.452, 5.52], [0.04, 3.918, 8.927], [5.44, 9.821, 7.417], [5.764, 9.775, 5.81], [8.961, 4.293, 8.566], [2.458, 8.572, 16.814], [7.215, 8.707, 11.025], [0.682, 1.494, 8.842], [3.611, 1.467, 5.891], [2.461, 5.691, 5.378], [6.637, 6.867, 13.391], [8.666, 0.412, 7.489], [9.906, 2.35, 12.672], [1.766, 6.825, 7.625], [0.918, 10.42, 9.032], [6.324, 6.992, 7.564], [8.152, 4.39, 9.941], [3.091, 2.987, 11.567], [6.371, 1.542, 8.358], [6.106, 6.777, 5.958], [7.308, 10.271, 11.383], [8.414, 3.063, 7.636], [5.112, 5.533, 5.555], [2.202, 10.245, 9.972], [1.471, 6.856, 6.016], [6.358, 8.452, 9.708], [10.234, 9.721, 9.888], [4.819, 0.511, 5.214], [3.215, 6.512, 12.299], [8.879, 8.308, 6.895], [6.325, 2.348, 11.107], [3.632, 4.993, 7.601], [3.628, 3.132, 5.568], [2.327, 3.575, 12.931], [0.2, 2.392, 11.29], [10.172, 8.592, 11.032], [6.411, 8.022, 12.282], [1.202, 9.896, 5.961], [1.726, 8.403, 5.481], [7.556, 1.368, 11.156], [1.096, 9.805, 7.565], [4.09, 7.516, 8.644], [7.354, 10.024, 5.482], [8.421, 1.849, 12.48], [2.293, 3.167, 10.176], [0.757, 2.782, 9.793], [10.402, 6.494, 5.748], [3.966, 10.273, 23.234], [9.223, 10.268, 23.246], [5.113, 1.52, 23.668], [0.322, 1.468, 18.197], [1.511, 5.091, 20.051], [0.187, 3.268, 21.849], [1.842, 7.95, 14.104], [5.439, 6.772, 21.849], [5.109, 5.023, 23.663], [1.65, 8.486, 19.84], [3.962, 6.77, 23.233], [7.969, 3.268, 21.663], [3.087, 10.431, 16.171], [1.304, 1.52, 22.131], [6.662, 5.041, 20.03], [0.7, 8.562, 17.924], [6.822, 6.697, 18.02], [5.564, 8.478, 18.388], [0.19, 10.27, 21.851], [7.964, 6.772, 21.662], [1.477, 1.583, 20.03], [0.001, 7.656, 16.148], [4.022, 4.952, 19.706], [1.299, 8.519, 22.127], [3.69, 8.292, 13.395], [2.731, 3.263, 19.476], [6.867, 10.188, 18.023], [2.673, 1.525, 23.606], [7.787, 3.252, 19.565], [10.366, 8.515, 23.661], [2.97, 6.82, 19.502], [5.109, 8.521, 23.664], [0.845, 5.514, 12.104], [6.747, 1.448, 20.017], [7.927, 1.521, 23.624], [9.786, 8.25, 14.31], [3.964, 3.27, 23.236], [4.365, 10.094, 17.849], [2.712, 6.767, 21.644], [3.841, 3.757, 17.46], [1.3, 5.018, 22.129], [2.718, 10.281, 21.646], [1.444, 5.21, 14.769], [5.444, 10.273, 21.854], [5.413, 5.078, 18.299], [4.366, 6.816, 17.934], [2.669, 5.022, 23.602], [9.221, 3.266, 23.246], [0.184, 6.767, 21.846], [4.281, 3.902, 15.035], [7.924, 8.521, 23.619], [6.554, 5.021, 22.145], [10.366, 5.017, 23.663], [3.999, 1.7, 19.365], [2.716, 3.268, 21.645], [0.097, 1.293, 13.748], [2.67, 8.522, 23.596], [6.493, 3.311, 18.054], [8.129, 10.392, 19.501], [9.805, 9.983, 18.512], [9.218, 6.766, 23.245], [7.093, 8.504, 19.942], [7.923, 5.02, 23.619], [7.973, 10.278, 21.663], [8.126, 6.621, 19.518], [10.37, 1.517, 23.666], [4.114, 9.665, 14.774], [6.558, 1.522, 22.148], [4.276, 8.485, 19.872], [5.443, 3.27, 21.855], [6.554, 8.521, 22.146], [9.243, 10.058, 15.006], [10.388, 0.598, 15.092], [0.339, 5.206, 18.459], [3.856, 2.913, 16.096], [1.133, 3.337, 18.155], [6.451, 4.348, 10.881], [9.026, 4.754, 19.139], [8.061, 7.234, 14.14], [1.709, 6.517, 17.909], [4.396, 3.934, 11.649], [2.562, 2.116, 15.949], [1.008, 7.686, 10.856], [1.163, 10.319, 15.351], [3.313, 1.41, 11.802], [10.098, 1.549, 16.264], [4.388, 5.032, 13.267], [3.754, 9.368, 11.83], [5.574, 1.329, 18.139], [1.731, 10.571, 17.987], [9.838, 7.191, 18.835], [3.024, 10.321, 19.562], [1.852, 6.9, 15.747], [10.135, 3.736, 13.48]]}, "run_times": ["melt and quench of 2 cells with the learned potential PET-MAD, 64 runs (166 atoms): 2,189 to 5,757 s each on 4 vCPUs (AMD EPYC, Intel Xeon).", "r²SCAN relaxation, 128 runs (166 atoms): 149 to 872 s each on 16 vCPUs (AMD EPYC, Intel Xeon).", "HSE06 single point, 4 runs (166 atoms): 520 to 951 s each on 16 vCPUs (AMD EPYC, Intel Xeon)."]}